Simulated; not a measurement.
{"formula": "Y4AsTeSe2", "space_group": "P2/m", "property": "relaxed structure and formation energy", "method": {"name": "r²SCAN+rVV10", "program": "dft"}, "notes": ["A learned potential took the relaxation's first steps, and DFT finished it. No distortion of lower symmetry was looked for, except any that an order of spins or orbitals brings, so the crystal may be unstable against one.", "The values with spin–orbit coupling rest on a further run, with no atom moved. All the others leave it out.", "The hull is built from a list of measured and predicted phases of these elements, in the same method. Most of those were relaxed by a learned potential and then loosely by DFT, which in a few left the potential's cell as it was.", "In our tests the cohesive energies of 22 transition metals missed by 0.4 eV per atom on average, and a compound carries its elements' errors in proportion.", "The states at the Fermi level are averaged over about 0.1 eV.", "A label such as Y1 counts that element's sites, in the structure's order.", "Our list of phases has no other structure of this formula, so none was compared."], "structure": {"cell": {"a": 7.128, "b": 4.13, "c": 7.26, "beta": 109.28}, "sites": [["Y", "2m", 0.263, 0, 0.7767], ["Y", "2n", 0.2474, 0.5, 0.2296], ["As", "1a", 0, 0, 0], ["Te", "1f", 0, 0.5, 0.5], ["Se", "1e", 0.5, 0.5, 0], ["Se", "1g", 0.5, 0, 0.5]], "relaxed_in": "r²SCAN+rVV10", "before_relaxation": {"source": "a calculated one from the Alexandria database", "space_group": "P2/m", "cell": {"a": 7.167, "b": 4.151, "c": 7.319, "beta": 109.17}, "sites": [["Y", "2m", 0.2639, 0, 0.7778], ["Y", "2n", 0.2473, 0.5, 0.2291], ["As", "1a", 0, 0, 0], ["Te", "1f", 0, 0.5, 0.5], ["Se", "1e", 0.5, 0.5, 0], ["Se", "1g", 0.5, 0, 0.5]]}}, "values": {"formation_energy_eV_per_atom": -1.892, "energy_above_hull_meV_per_atom": 36, "cohesive_energy_eV_per_atom": 5.43, "band_gap_eV": 0.0, "states_at_fermi_level_per_eV_per_atom": 0.38, "unenhanced_sommerfeld_coefficient_mJ_per_K2_per_mol_of_atoms": 0.9, "density_g_per_cm3": 5.89, "volume_Å3_per_atom": 25.22, "magnetic_order": "none", "formation_energy_with_spin_orbit_eV_per_atom": -1.889, "band_gap_with_spin_orbit_eV": 0.0, "states_at_fermi_level_with_spin_orbit_per_eV_per_atom": 0.39, "dimensions_of_bonding": 3, "is_polar": false, "nearest_neighbours_Å": {"Y–Se": 2.82, "Y–As": 2.85, "Y–Te": 3.04}, "neighbours": {"Y1": "3 Se (2 at 2.82 and 1 at 3.02 Å), 1 As at 2.85 Å and 2 Te at 3.05 Å [YSe₃AsTe₂ octahedron, angles 85 to 94°]", "Y2": "3 Se (1 at 2.83 and 2 at 3.00 Å), 2 As at 2.87 Å and 1 Te at 3.04 Å [YSe₃As₂Te octahedron, angles 86 to 93°]", "As": "6 Y (2 at 2.85 and 4 at 2.87 Å)", "Te": "6 Y (2 at 3.04 and 4 at 3.05 Å)", "Se1": "6 Y (4 at 2.82 and 2 at 2.83 Å)", "Se2": "6 Y (4 at 3.00 and 2 at 3.02 Å)"}, "shortest_distances_of_other_pairs_Å": {"Y–Y": 3.83}, "lowest_mixture_of_other_formulas": [{"formula": "Y2AsSe", "space_group": "I4_1/amd", "share_of_atoms": 0.5, "formation_energy_eV_per_atom": -2.007, "structure_is_by_analogy": true}, {"formula": "Y2TeSe", "space_group": "P6_3/mmc", "share_of_atoms": 0.5, "formation_energy_eV_per_atom": -1.85, "structure_is_by_analogy": true}], "energy_above_that_mixture_meV_per_atom": 36}, "notes_on_the_results": {"notes": ["Through its 1 As, 2 Te and 3 Se, Y1 shares edges with 12 Y, and corners with 6 Y (Y–Se/As/Te–Y 180°). Through its 2 As, 1 Te and 3 Se, Y2 shares edges with 12 Y, and corners with 6 Y (Y–Se/As/Te–Y 180°).", "The formation energy is relative to hcp Y (ferromagnetic in r²SCAN+rVV10, unlike the real metal; the moments lower that metal by about 40 meV per Y atom), grey As, trigonal Te and trigonal Se.", "No lower state came from starting with parallel spins."], "on_the_method": {"known_error": "On compounds with a large volume per atom in our tests, it missed measured formation enthalpies by 0.06 eV per atom and volumes by 1.7% on average. Its competing phases and elements may have used any of our builds. Put on one zero, their energies agreed within 0.13 meV per atom in nine of ten, but about one magnetic run in fifty ended in another state."}}, "run_times": {"relaxation_and_ground_state": ["The learned potential PET-MAD, first guess at the structure, which DFT may not use (8 atoms): 13 s on 4 vCPUs (AMD EPYC).", "r²SCAN+rVV10 single point, 2 runs (8 atoms): 14 s (168 k-points, light settings) and 18 s (48 k-points, spin-polarised) on 4 vCPUs (AMD EPYC).", "r²SCAN+rVV10 single point, 3 runs (8 atoms): from 7 s (168 k-points, spin-polarised, light settings) to 11 s (420 k-points) on 16 vCPUs (AMD EPYC), summing to 27 s.", "r²SCAN+rVV10 relaxation (8 atoms, 200 k-points, 5 steps): 13 s on 16 vCPUs (AMD EPYC).", "r²SCAN+rVV10 single point with band energies (8 atoms, 240 k-points, bands at 324 k-points): 14 s on 16 vCPUs (AMD EPYC).", "r²SCAN+rVV10 single point with density of states (8 atoms, 96 k-points, 768-point k-mesh for the density of states): 7 s on 16 vCPUs (AMD EPYC).", "r²SCAN+rVV10+SOC single point with density of states (8 atoms, 96 k-points, 768-point k-mesh for the density of states): 29 s on 16 vCPUs (AMD EPYC).", "Together these used 27 vCPU-minutes."]}}